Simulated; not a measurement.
{"formula": "CaVMnP2", "space_group": "I-4m2", "property": "relaxed structure and formation energy", "method": {"name": "r²SCAN", "program": "dft", "known_error": "On magnetic metals in our tests, it missed measured formation enthalpies by 0.08 eV per atom and volumes by 2% on average. Its competing phases and elements may have used any of our builds. Put on one zero, their energies agreed within 0.13 meV per atom in nine of ten, but about one magnetic run in fifty ended in another state."}, "notes": ["A learned potential took the relaxation's first steps, and DFT finished it. No distortion of lower symmetry was looked for, except any that an order of spins or orbitals brings, so the crystal may be unstable against one.", "The hull is built from a list of measured and predicted phases of these elements, in the same method. Most of those were relaxed by a learned potential and then loosely by DFT, which in a few left the potential's cell as it was.", "In our tests the cohesive energies of 22 transition metals missed by 0.4 eV per atom on average, and a compound carries its elements' errors in proportion.", "The states at the Fermi level are averaged over about 0.1 eV.", "Our list of phases has no other structure of this formula, so none was compared.", "r²SCAN can give a metal moments that are too large, or that the real one lacks, and can choose the wrong order."], "structure": {"cell": {"a": 3.857, "c": 11.872}, "sites": [["Ca", "2a", 0, 0, 0], ["V", "2c", 0, 0.5, 0.25], ["Mn", "2d", 0, 0.5, 0.75], ["P", "4e", 0, 0, 0.3686]], "relaxed_in": "r²SCAN", "before_relaxation": {"source": "a calculated one from the Alexandria database", "space_group": "I-4m2", "cell": {"a": 3.803, "c": 11.644}, "sites": [["Ca", "2a", 0, 0, 0], ["V", "2c", 0, 0.5, 0.25], ["Mn", "2d", 0, 0.5, 0.75], ["P", "4e", 0, 0, 0.3697]]}}, "values": {"formation_energy_eV_per_atom": -0.948, "energy_above_hull_meV_per_atom": 82, "cohesive_energy_eV_per_atom": 4.3, "band_gap_eV": 0.0, "states_at_fermi_level_per_eV_per_atom": 0.39, "unenhanced_sommerfeld_coefficient_mJ_per_K2_per_mol_of_atoms": 0.92, "density_g_per_cm3": 3.91, "volume_Å3_per_atom": 17.66, "magnetic_order": "ferrimagnetic", "kind_of_order_is_decided_in_this_method": true, "net_moment_μB_per_formula_unit": 1.96, "dimensions_of_bonding": 3, "is_polar": false, "nearest_neighbours_Å": {"Mn–P": 2.39, "V–P": 2.39, "Ca–P": 3.14}, "neighbours": {"Ca": "8 P at 3.14 Å [CaP₈ cube]", "V": "4 P at 2.39 Å and 4 Mn at 2.73 Å [VP₄ tetrahedron]", "Mn": "4 P at 2.39 Å and 4 V at 2.73 Å [MnP₄ tetrahedron]", "P": "2 V at 2.39 Å, 2 Mn at 2.39 Å and 4 Ca at 3.14 Å"}, "shortest_distances_of_other_pairs_Å": {"Ca–V": 3.54, "Ca–Mn": 3.54, "Ca–Ca": 3.86, "V–V": 3.86, "Mn–Mn": 3.86}, "lowest_mixture_of_other_formulas": [{"formula": "CaMn2P2", "space_group": "P-3m1", "share_of_atoms": 0.481, "formation_energy_eV_per_atom": -0.989, "structure_is_from": "the Materials Project"}, {"formula": "V12P7", "space_group": "P-6", "share_of_atoms": 0.229, "formation_energy_eV_per_atom": -0.916, "structure_is_from": "the Materials Project"}, {"formula": "Ca14MnP11", "space_group": "Iba2", "share_of_atoms": 0.193, "formation_energy_eV_per_atom": -1.315, "structure_is_from": "the Materials Project"}, {"formula": "V4P3", "space_group": "Cmcm", "share_of_atoms": 0.097, "formation_energy_eV_per_atom": -0.933, "structure_is_from": "the Materials Project"}], "energy_above_that_mixture_meV_per_atom": 82}, "notes_on_the_results": {"notes": ["Through its 8 P, Ca shares faces with 4 Ca, edges with 4 Ca, 4 V and 4 Mn, and corners with 8 V and 8 Mn. Through its 4 P, V shares edges with 4 Ca and 4 Mn, and corners with 8 Ca and 4 V (V–P–V 108°). Through its 4 P, Mn shares edges with 4 Ca and 4 V, and corners with 8 Ca and 4 Mn (Mn–P–Mn 108°).", "The formation energy is relative to fcc Ca, bcc V, antiferromagnetic δ-Mn (lower in r²SCAN than its usual form) and black P (measured enthalpies usually start from red P or else from white P, which lies higher)."]}, "run_times": {"relaxation_and_ground_state": ["The learned potential PET-OMat, first guess at the structure, which DFT may not use (5 atoms): 9 s on 4 vCPUs (AMD EPYC).", "r²SCAN single point (5 atoms, 100 k-points, spin-polarised): 37 s on 4 vCPUs (Intel Xeon).", "r²SCAN relaxation (5 atoms, 512 k-points, spin-polarised, 6 steps): 15 s on 4 vCPUs (AMD EPYC).", "r²SCAN single point, 8 runs (spin-polarised): from 6 s (5 atoms, 512 k-points, light settings) to 23 s (10 atoms, 256 k-points, light settings) on 4 vCPUs (AMD EPYC), summing to 1.7 min.", "r²SCAN single point, 3 runs (spin-polarised, light settings): from 12 s (10 atoms, 288 k-points) to 25 s (20 atoms, 128 k-points) on 16 vCPUs, summing to 52 s.", "r²SCAN single point with band energies (5 atoms, 972 k-points, bands at 210 k-points, spin-polarised): 13 s on 16 vCPUs (AMD EPYC).", "r²SCAN single point with band energies, 2 runs (5 atoms, 972 k-points, spin-polarised): 22 s (bands at 23 k-points) and 24 s (bands at 11 k-points) on 4 vCPUs (AMD EPYC).", "Together these used 31 vCPU-minutes."]}}